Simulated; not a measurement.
{"step": "Mo((CH3)3CNH)(NH2)* → Mo((CH3)3CNH2)(NH)*", "face": "β-Mo₂N(001)", "about": "Part of a network of reactions for the thermal atomic layer deposition of Mo2N on itself. The slab was cut from the crystal at rev-vdW-DF2's lattice (a = 4.244, c = 7.987 Å), and is 10.3 Å thick, with its lowest 67% of atoms held and Mo and N outermost. In rev-vdW-DF2 it had the lowest surface energy of 12 endings with the film's own formula, of 8 low-index faces that aren't polar, each in its smallest cell. In rev-vdW-DF2's tests of this slab with Cl, CO and an adatom, a finer k-mesh than the energies' moved an energy of adsorption by up to 0.03 eV (1.3%), a wider cell (where the site was the same) by 0.01 eV (0.4%), and more held layers by 0.01 eV (0.6%), where the percentages are of those energies' mean size. In rev-vdW-DF2 3.5% of the bulk crystal's phonon modes are imaginary, down to 125i cm⁻¹, so it may distort, though this slab didn't. By that functional's static energies this ending would take up more N wherever the film is stable, so a lone fragment here binds to a face that would probably be partly covered. Vibrations are taken on a rigid slab, so by the reduced mass the stretch of a bond to one of its N, other than H's, can be a quarter or more too low. The film is taken to be this form of the crystal, though it may grow in another, or be amorphous.", "method": "Plane-wave PAW DFT in our DFT code. rev-vdW-DF2 made the structures and vibrations, from starts that learned potentials proposed, and r²SCAN+rVV10, optB88-vdW and RPBE are single points on those structures. optB88-vdW is close kin to rev-vdW-DF2, so their agreement shows little, and RPBE has no dispersion, so it binds large fragments too weakly. A star marks what is adsorbed. Each fragment is alone in its cell on a clean face, where a film that grows is crowded and rough. Energies are electronic, with no zero-point energy unless they say so. The slab is Mo72N36, with its lowest 72 atoms held, in a cell of 1.08 nm² by 30 Å, with a dipole correction. Its k-mesh is 2×2 shifted for structures and 3×3 shifted for energies, which are extrapolated from a Gaussian smearing of 0.2 eV. Each energy had a search for lower electronic states. rev-vdW-DF2's also tested for a magnet, and the other methods have spin only where it found one. Wavenumbers are with the slab held still, so by the reduced mass the stretch of a bond to one of its atoms is too low, by up to about half where that atom is much the lighter. Reactants and products are each at their lowest found, and apart, from runs that aren't among those timed here. Atoms count as bonded within 1.22 times the sum of their covalent radii plus 0.1 Å, and hollows of different stacking aren't told apart.", "search": "The learned potential PET-MAD began 18 scans and 40 guesses with the bonds half made, and refined the lowest, which it also tried at 24 other places. Another learned potential climbed from 32 copies of the lowest tops. DFT tried 4 of the lowest paths, and a lower one may exist. Moves between sites and conformers are taken to be faster than the step. One calculator jumped between all these structures, which is the likely cause of any warning on its trajectory's energy.", "known_errors": ["Against 15 barriers of small molecules on Ru, Rh, Ir and NiAl, derived from measurements (three are those of functionals that match molecular beams, one of them RPBE), the mean absolute error was 0.41 eV (46% of the mean size) in rev-vdW-DF2, 0.50 (55%) in r²SCAN+rVV10, 0.35 (39%) in optB88-vdW and 0.16 (18%) in RPBE. On average rev-vdW-DF2 put the 7 from the gas 0.56 eV (77%) too low, the 5 splittings on the surface 0.29 eV (31%) too low and the 3 recombinations 0.28 eV (22%) too high. In rev-vdW-DF2, 29 differences between them of over 0.2 eV (0.87 on average) were 58% off, and 86% had the right sign. So rev-vdW-DF2 missed our pass mark (0.2 eV and 25%, with differences under 50% off and 85% right in sign). RPBE met it. Trends between faces are barely tested. No measured case had a halogen, a precursor or a large ligand, or was on Mo or a silicide.", "In all 26 whole reactions that were checked against tabulated enthalpies (of metal halides, carbonyls and RuO₄), all four methods put the way from the gaseous precursor to the film too far uphill, by a mean 1.6 to 1.9 eV a molecule (47% to 57% of the mean size). Their spread doesn't show this error, and how it's shared among the steps is unknown.", "A random 162 steps were searched again on PET-MAD alone, about three times as hard and from another seed. In rev-vdW-DF2 its top was over 0.1 eV lower (about 14% of a typical barrier) in 24, and that much higher in 11. Only 10 of the lower ones were converged saddles that lead to the products, and those were at most 0.5 eV lower.", "As a test of the program alone, VASP made r²SCAN+rVV10 single points on the same structures for 1099 steps of smaller fragments without spin. Its barriers differed from our DFT code's by a mean 0.004 eV (0.6% of their mean size), and by at most 0.03."], "outcome": "The top is a saddle that was converged on DFT's forces, with a negative curvature along its mode. DFT relaxations from its two sides gave the structures before and after it. Those could stop at 0.05 eV/Å, so either may be a shelf and no true minimum.", "top_above_the_reactants_eV": {"rev-vdW-DF2": 2.12, "r²SCAN+rVV10": 2.17, "optB88-vdW": 2.19, "RPBE": 1.74, "range": "0.45 eV, 22% of their mean size (0.07 eV without RPBE)"}, "reaction_energy_eV": {"rev-vdW-DF2": 0.97, "r²SCAN+rVV10": 1.07, "optB88-vdW": 1.03, "RPBE": 0.6, "range": "0.47 eV, 51% of their mean size (0.10 eV without RPBE)", "signs": "agree"}, "rates": {"about": "By transition-state theory, at kT/h over the highest in free energy of the top and the two sides, with no tunnelling, diffusion or count of equivalent paths. Where two fragments meet, a constant is per site, and is to be multiplied by both coverages. The adsorbate's atoms vibrate harmonically on a rigid slab, with imaginary modes and those under 50 cm⁻¹ raised to that, which understates the entropy of what is loosely bound.", "°C": [200, 300, 400], "forward": {"rev-vdW-DF2_zero_point_change_to_the_top_eV": -0.16, "rev-vdW-DF2_prefactor_over_the_top_at_300_°C_per_s": "4.2e+13", "log10_rate_constant_per_s": {"rev-vdW-DF2": [-7.3, -3.6, -1.0], "r²SCAN+rVV10": [-7.9, -4.1, -1.4], "optB88-vdW": [-8.1, -4.2, -1.5], "RPBE": [-3.3, -0.3, 1.8], "range": [4.8, 3.9, 3.3], "range_without_RPBE": [0.8, 0.6, 0.5]}}, "backward": {"rev-vdW-DF2_zero_point_change_to_the_top_eV": -0.17, "rev-vdW-DF2_prefactor_over_the_top_at_300_°C_per_s": "5.2e+12", "log10_rate_constant_per_s": {"rev-vdW-DF2": [2.3, 4.2, 5.5], "r²SCAN+rVV10": [2.7, 4.5, 5.8], "optB88-vdW": [2.2, 4.1, 5.4], "RPBE": [2.4, 4.2, 5.5], "range": [0.5, 0.4, 0.4], "range_without_RPBE": [0.5, 0.4, 0.4]}}}, "in_rev-vdW-DF2": {"apart": {"Mo((CH3)3CNH)(NH2)*": "Mo to 4 Mo; N to 1 Mo (×2)", "Mo((CH3)3CNH2)(NH)*": "Mo to 4 Mo; N to 2 Mo"}, "along_the_path": {"before": {"eV_against_the_top_on_the_structures_mesh": -1.45, "parting_N17–H19_Å": 1.03, "forming_N15–H19_Å": 3.49, "bonded": "Mo to 4 Mo; N to 1 Mo"}, "top": {"eV_against_the_top_on_the_structures_mesh": 0.0, "parting_N17–H19_Å": 1.32, "forming_N15–H19_Å": 1.34, "bonded": "Mo to 4 Mo; N to 1 Mo"}, "after": {"eV_against_the_top_on_the_structures_mesh": -1.06, "parting_N17–H19_Å": 3.88, "forming_N15–H19_Å": 1.03, "bonded": "Mo to 4 Mo; N to 1 Mo"}}, "at_the_top": {"bonds_to_the_slab_Å": {"Mo1–Mo(s)": [2.33, 2.65, 2.75, 3.09], "N17–Mo(s)": [2.09]}, "own_bonds_Å": {"C2–C6": 1.53, "C6–C7": 1.53, "C6–C11": 1.53, "Mo1–N15": 2.15, "C6–N15": 1.49, "Mo1–N17": 2.07, "Mo1–H19": 2.11, "N15–H19": 1.34, "N17–H19": 1.32}, "bader_charge_e": -0.26, "bader_charges_e": {"Mo1": 0.69, "C2": 0.01, "C6": 0.36, "C7": 0.02, "C11": 0.01, "N15": -1.13, "N17": -1.23}, "work_function_eV": {"clean": 4.15, "with_it": 3.59}, "d_band_centre_of_the_bonded_atoms_when_clean_eV": -0.3, "largest_move_of_a_slab_atom_Å": 0.19, "wavenumbers_cm-1": "1519i 32 43 63 85 103 152 174 200 220 252 256 277 283 340 362 433 444 511 522 574 580 645 761 800 894 898 930 935 1004 1017 1138 1182 1202 1301 1327 1336 1365 1406 1413 1419 1434 1446 1451 1476 1538 2838 2901 2928 2969 2973 2995 3002 3011 3017 3301 3330", "structure_Å": "Mo1 0.00 0.00 1.38; C2 3.21 0.96 3.17; H3 3.52 -0.09 3.33; H4 3.99 1.63 3.55; H5 3.11 1.13 2.08; C6 1.86 1.25 3.85; C7 2.01 1.03 5.36; H8 2.78 1.69 5.79; H9 1.06 1.23 5.88; H10 2.30 -0.02 5.57; C11 1.44 2.70 3.58; H12 1.35 2.86 2.49; H13 2.18 3.41 3.97; H14 0.47 2.92 4.04; N15 0.84 0.30 3.34; H16 0.12 0.16 4.05; N17 0.91 -1.77 1.92; H18 0.39 -2.54 2.36; H19 1.20 -0.90 2.86; Mo(s) 1.26 0.97 -0.32; Mo(s) -1.76 -1.94 -0.26; Mo(s) 1.13 -1.99 -0.15; Mo(s) -1.87 0.96 -0.22"}}, "doubts": ["Some of these results are doubtful; see the notes after them."], "notes_on_the_results": {"doubts": ["Mo((CH3)3CNH)(NH2)* had the program's warning on its electronic state: density in vacuum."]}, "run_times": ["a search for a fragment's poses with the learned potential PET-MAD (127 atoms): 1,132 s on 16 vCPUs (AMD EPYC).", "a search for a step's saddles with the learned potential PET-MAD (127 atoms): 1,839 s on 16 vCPUs (Intel Xeon).", "rev-vdW-DF2 search for a saddle and its ends in our DFT code, with the learned potential PET-MAD choosing the steps, 2 runs (127 atoms): 1,466 to 3,311 s each on 16 vCPUs (AMD EPYC, Intel Xeon).", "rev-vdW-DF2 relaxation of a slab in our DFT code (108 atoms): 56 s on 16 vCPUs (AMD EPYC).", "rev-vdW-DF2 single point on a slab in our DFT code, with a search for lower electronic states, 3 runs (108 to 127 atoms): 44 to 733 s each on 16 vCPUs (AMD EPYC, Intel Xeon).", "r²SCAN+rVV10 single point on a slab in our DFT code, with a search for lower electronic states, 2 runs (108 to 127 atoms): 206 to 237 s each on 16 vCPUs (AMD EPYC).", "optB88-vdW single point on a slab in our DFT code, with a search for lower electronic states, 2 runs (108 to 127 atoms): 104 to 107 s each on 16 vCPUs (Intel Xeon).", "RPBE single point on a slab in our DFT code, with a search for lower electronic states, 2 runs (108 to 127 atoms): 61 to 73 s each on 16 vCPUs (AMD EPYC).", "searches for saddles and their ends with a learned potential, and not DFT (127 atoms): 16 s on one shared H100.", "rev-vdW-DF2 force constants of an adsorbate by finite differences in our DFT code, 4 runs (127 atoms): 779 to 1,136 s each on 16 vCPUs (AMD EPYC, Intel Xeon)."]}